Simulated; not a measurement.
{"property": "binding energies and charge levels of a defect pair", "host": "germanium", "formula": "Ge", "space_group": "Fd-3m", "defect": "In on a site of Ge next to Si on a site of Ge", "symbol": "In_Ge–Si_Ge", "method": "The defects' values and the gaps are calculated by DFT, and not measured. The main ones are the hybrid HSE06's, with r²SCAN's beside them where those were obtained. The program is the DFT code, a plane-wave PAW code, at 420 eV, with one mean-value k-point in each supercell. In every functional the cell is held at r²SCAN's lattice, and the host's sites and the distances between them are r²SCAN's. At each charge r²SCAN relaxed many starts in the small cell (sites, bonds made or broken, spins and random moves), and the best of those in the main cell. HSE06 then relaxed the best few at the charges that might be stable, with further starts where a carrier might settle on one atom. In the main cell the lowest states' energies add r²SCAN's change from that k-point to a 2×2×2 mesh. Charged cells have Kumagai and Oba's correction (Phys. Rev. B 89, 195205), by our own code, with the static permittivity. Band edges are the perfect crystal's in the same functional, a hybrid's from a coarse mesh plus r²SCAN's change to a fine one, and they aren't shifted to the measured gap. As a check of the size, r²SCAN's lowest structures were relaxed again in the large cell. There is no spin–orbit coupling, dispersion term or vibrational energy. Each run's spin is collinear and fixed. Open shells with no net spin were tried only on dangling bonds in a covalent crystal, or where some moments had turned over by themselves. Holes on separate anions were mostly tried only with parallel spins, so their net spin is undecided.", "known_error": "Against 60 measured levels of pairs, most of them in Si and none a deep one in an oxide, this method's HSE06 missed by 0.09 eV on average and by at most 0.42, so close levels or spins may be in the wrong order, and 14 of the 60 came out metastable or at or beyond a band's edge. Against 18 measured binding energies HSE06 missed by 0.21 eV on average and by at most 0.74, nearly always binding too strongly. Other functionals' values weren't checked against measurements. Levels in wide-gap oxides and nitrides are probably less sure, since they move with the share of exact exchange. The large cell moved about 95% of r²SCAN's levels and bindings by 0.09 eV or less, though it tends to move a layered host's further. Searching 61 defects again, with three times the random moves, found a lower state in HSE06 for 5 of them, by 0.2 to 0.5 eV, and at 7 of 183 stable charges.", "definitions": "The two parts are nearest neighbours of their kinds of site, and an interstitial lies beside its partner or on an atom beside it. A binding energy is the separate parts' energy less the pair's, so it's positive where they attract. At a fixed charge the parts share it in the cheapest way that their counted states allow, which may leave a hole (h⁺) or an electron (e⁻) to the crystal. At a given Fermi level each has its own stable charge, and electrons come and go at that level. A neutral defect is the lowest of its neutral state and its charged ones with their carriers given to the crystal, at the band's edge or self-trapped. Each charge has the lowest sites, shape and spin that were found for it, so a level may join states on unlike sites. Levels are thermodynamic. Stable charges, structures and unlabelled values are HSE06's. A level at or just beyond an edge is of a localised state, and may lie inside the real gap, above all where HSE06's is too narrow. Another functional's values are for the same charges, from its own valence band, and may lie outside its own gap. They're left out where no such state was obtained in it, or its lowest isn't counted. A state isn't counted if a carrier has over 30% of its weight spread on the far half of the atoms, so shallow, hydrogen-like levels are missing, and such a donor or acceptor shows as charged across the gap. Nor is one in which the host breaks down at an extreme charge, by joining its anions with more holes than the parts bring or by further atoms leaving their sites, though most that have a milder charge's shape do count, as do most pairs with v_O at +2. Such states weren't searched in full. A state's energy is its cell's less the perfect cell's, with its electrons exchanged at the valence band's top and no reservoir for its atoms. Its nearest atoms are in Å from its middle. An atom's moment is the spin in its share of the cell, which can be a neighbour's dangling bond's. A small v is a vacancy.", "notes_with_values_in_HSE06_unless_they_name_another_method": [], "band_gap_eV": {"HSE06": 0.75, "r2SCAN": 0.35}, "binding_energies": {"at_fixed_charge": [{"reaction": "In_Ge(-1) + Si_Ge(0) → In_Ge–Si_Ge(-1)", "binding_eV": {"HSE06": -0.02, "r2SCAN": -0.02, "r2SCAN_in_the_large_cell": -0.03}}], "by_fermi_level_in_HSE06": [{"fermi_level": "the valence band's top", "reaction": "In_Ge(-1) + Si_Ge(0) → In_Ge–Si_Ge(-1)", "binding_eV": {"HSE06": -0.02}}, {"fermi_level": "mid-gap", "reaction": "In_Ge(-1) + Si_Ge(0) → In_Ge–Si_Ge(-1)", "binding_eV": {"HSE06": -0.02}}, {"fermi_level": "the conduction band's bottom", "reaction": "In_Ge(-1) + Si_Ge(0) → In_Ge–Si_Ge(-1)", "binding_eV": {"HSE06": -0.02}}], "between_neutral_defects_in_HSE06": {"binding_eV": {"HSE06": -0.02}, "with_their_carriers_in_the_crystal": ["In_Ge–Si_Ge(-1)", "In_Ge(-1)"]}, "further_apart_in_r2SCAN": {"charge": -1, "about": "Some pairings beyond nearest neighbours, on the nearest pair's kinds of site, each relaxed once at its spin, with no search. A negative energy means that it's bound more strongly.", "pairings": [{"sites_apart_Å": 4.01, "energy_above_the_nearest_pair_eV": {"r2SCAN": -0.04}}, {"sites_apart_Å": 4.71, "energy_above_the_nearest_pair_eV": {"r2SCAN": -0.02}}, {"sites_apart_Å": 5.68, "energy_above_the_nearest_pair_eV": {"r2SCAN": -0.02}}]}}, "stable_charges_in_HSE06": [-1], "charge_transition_levels": [], "parts_alone": {"In_Ge": {"stable_charges_in_HSE06": [-1], "charge_transition_levels": []}, "Si_Ge": {"stable_charges_in_HSE06": [0], "charge_transition_levels": []}}, "states": [{"method": "HSE06, with r²SCAN's change to the finer mesh in its energy", "charge": -1, "stable_for_fermi_levels_eV": [0.0, 0.75], "net_spin_μB": 0, "structure": "One Si lies on a 4-fold site of Ge, with 3 Ge at 2.39 Å and 1 In at 2.53 Å. One In lies on a 4-fold site of Ge, with 1 Si at 2.53 Å and 3 Ge at 2.56 to 2.57 Å. Those two atoms are 2.53 Å apart.", "energy_eV": {"HSE06": 2354.718}, "of_which_Kumagai_Oba_correction_eV": 0.068, "nearest_atoms": ["Si -0.73 -0.73 0.73", "In 0.73 0.73 -0.73", "Ge 0.72 -2.07 2.07", "Ge -2.07 -2.07 -0.72", "Ge -2.07 0.72 2.07", "Ge 2.23 2.23 0.71", "Ge 2.23 -0.71 -2.23", "Ge -0.71 2.23 -2.23"]}], "search": {"charges_tried": [-3, -2, -1, 0, 1], "r2SCAN_relaxations_in_the_small_cell": 129, "r2SCAN_relaxations_in_the_main_cell": 5, "HSE06_relaxations": 1}, "host_crystal": {"lattice": "relaxed in r²SCAN", "primitive_cell_Å": ["0.0000 2.8377 -2.8377", "-2.8373 -2.8377 0.0000", "0.0000 2.8377 2.8377"], "atoms_Å": ["Ge -2.1280 0.7094 -2.1283", "Ge -0.7093 2.1283 2.1283"], "static_permittivity_in_r2SCAN_xx_yy_zz": [17.6, 17.6, 17.6], "supercells": {"small": {"atoms": 64, "nearest_image_Å": 11.3}, "main": {"atoms": 216, "nearest_image_Å": 17.0, "matrix": [[3, 6, 3], [3, 0, 3], [3, 0, -3]], "k_point": [0.23, -0.23, -0.25]}, "large": {"atoms": 440, "nearest_image_Å": 23.7}}}, "run_times": ["search of many r²SCAN relaxations, four at a time, in the small cell, 8 runs (64 atoms): 537 to 1,350 s each on 16 vCPUs (AMD EPYC).", "r²SCAN relaxation, in the main cell: 79 s on 32 vCPUs (AMD EPYC).", "r²SCAN relaxation, in the main cell, 8 runs: 6 to 10 s each on one H100.", "HSE06 band edges, in the primitive cell (2 atoms): 10 s on 32 vCPUs (AMD EPYC).", "r²SCAN band edges, in the primitive cell, 2 runs (2 atoms): 6 to 20 s each on 32 vCPUs (AMD EPYC).", "HSE06 relaxation, in the main cell, 2 runs: 16 to 18 s each on one H100.", "r²SCAN single point, in the main cell on 2×2×2 k-points: 239 s on 32 vCPUs (AMD EPYC).", "r²SCAN single point, in the main cell on 2×2×2 k-points, 5 runs: 11 s each on one H100.", "r²SCAN single point, in the main cell: 5 s on one H100.", "r²SCAN relaxation, in the large cell, 2 runs: 14 to 16 s each on one H100."]}